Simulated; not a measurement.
{"material": "amorphous Al₀.₆Sc₀.₄O₁.₅ on GaN", "family": "amorphous insulators on GaN and silicon carbide", "design": {"channel": "GaN", "host": "Al", "guest": "Sc", "share": 0.4, "nitrogen": 0}, "what": "one periodic stack of amorphous Al₀.₆Sc₀.₄O₁.₅ and GaN(0001), with two interfaces", "formula": "Al30Ga120Sc20H18N120O84", "method": "Quenched from the melt with the learned potential PET-MAD, and partly relaxed in r²SCAN with the channel's inner planes held. The barriers use this stack's line-up, HSE06 edges for the channel, and dielectric-dependent PBE0 edges for the vibrating glass. The channel is two mirrored halves, whose backs are capped with hydrogen and face each other across a gap.", "check_against_measurements": {"summary": "Barriers for holes were compared with 18 photoemission values from three groups, mostly of simple oxides on GaN. A change of insulator within one group's values was 0.63 eV off, against 1.03 eV for predicting no change, but among the metal oxides alone it was hardly better than predicting no change. Barriers for electrons failed the same check (1.6 eV off, no better than no change), and oxynitrides, the interface's own dipole and the other properties are unchecked.", "properties": {"barrier for holes": {"bar": "missed, with an error in a change of 0.63 eV, where 0.5 was allowed and predicting no change gives 1.03", "least_change_taken_as_resolved": "0.65 eV"}}, "failed": {"barrier for electrons": "an error in a change of 1.63 eV, against a bar of 0.50 and 1.60 for predicting no change"}}, "known_limit": "Against 12 measured cases on GaN and SiC, ten of this method's conduction edges were within about 0.8 eV, as often high as low. MgO's was about 3 eV too low, and that of an oxide of Al and Ti 1.5 eV too high. So a change in the barrier for electrons between insulators was no better than predicting none.", "caveats": ["By our own rule, a cell is partly crystallised if its cations' strongest Bragg peak is over half a perfect crystal's. Glassy ones have 0.15 to 0.4 of it, and some lie between.", "The hybrid's gaps of these glasses can miss those of real films by about 2 eV either way. Silica's is 9.9 eV against a measured 8.9 (Afanas'ev and Stesmans, 2000), and MgO's barriers on GaN are 2.3 eV for holes and 0.1 for electrons, against a measured 1.2 and 2.8 (Supardan and colleagues, 2019)."], "against_photoemission": "This very pair wasn't compared. In the check's Al₂O₃ on GaN, the insulator's conduction edge over the channel's valence edge is 0.13 eV above the median of 3 series of measurements (whose values span 0.8 eV), and the barrier for holes is within 0.1 eV of the median of 2 series of measurements (whose values span 0.8 eV). In the check's Al₀.₆₄Ti₀.₃₆O₁.₆₈ on GaN, the insulator's conduction edge over the channel's valence edge is 1.55 eV above one group's measured value, and the barrier for holes is 0.66 eV above one group's measured value. This design may miss by another amount.", "quench_ps": 13.8, "partly_crystallised": false, "strongest_bragg_peak_of_the_cations": 0.222, "barriers_ev": {"electrons": 1.92, "holes": 1.44}, "r2scan_gap_at_one_k_point_ev": 2.163, "largest_force_left_ev_angstrom": 0.107, "structure_from_learned_potential": {"lattice_angstrom": [[9.567, 5.524, 0.0], [-9.567, 5.524, 0.0], [0.0, 0.0, 46.298]], "sites_fractional": [["Ga", 0.0028, 0.5005, 0.6061], ["Ga", 0.1731, 0.8348, 0.6051], ["Ga", 0.0027, 0.9971, 0.6085], ["Ga", 0.1682, 0.3301, 0.6076], ["Ga", 0.3331, 0.6633, 0.6039], ["Ga", 0.335, 0.1651, 0.6061], ["Ga", 0.5016, 0.4944, 0.6028], ["Ga", 0.6686, 0.8322, 0.601], ["Ga", 0.5069, 0.0019, 0.6051], ["Ga", 0.668, 0.3277, 0.6062], ["Ga", 0.8379, 0.6692, 0.6067], ["Ga", 0.8424, 0.1666, 0.6055], ["N", 0.167, 0.6657, 0.5916], ["N", 0.3406, 0.0025, 0.5917], ["N", 0.1662, 0.164, 0.593], ["N", 0.3327, 0.4957, 0.5915], ["N", 0.4989, 0.8323, 0.5908], ["N", 0.503, 0.3278, 0.5916], ["N", 0.6703, 0.6637, 0.5912], ["N", 0.8402, 0.9985, 0.5913], ["N", 0.674, 0.1657, 0.5919], ["N", 0.8339, 0.4993, 0.5933], ["N", 0.0043, 0.8335, 0.5926], ["N", 0.0054, 0.3354, 0.5925], ["Ga", 0.1662, 0.6665, 0.5496], ["Ga", 0.3345, 0.0007, 0.5498], ["Ga", 0.1661, 0.1661, 0.5506], ["Ga", 0.3322, 0.4987, 0.5496], ["Ga", 0.4991, 0.8335, 0.549], ["Ga", 0.5003, 0.3316, 0.5496], ["Ga", 0.6677, 0.6658, 0.5492], ["Ga", 0.8358, 0.0009, 0.5495], ["Ga", 0.6677, 0.1666, 0.5499], ["Ga", 0.8333, 0.5, 0.5505], ["Ga", 0.0004, 0.8339, 0.5504], ["Ga", 0.0011, 0.3338, 0.5502], ["N", 0.0, 0.5, 0.5361], ["N", 0.1667, 0.8333, 0.5361], ["N", 0.0, 0.0, 0.5361], ["N", 0.1667, 0.3333, 0.5361], ["N", 0.3333, 0.6667, 0.5361], ["N", 0.3333, 0.1667, 0.5361], ["N", 0.5, 0.5, 0.5361], ["N", 0.6667, 0.8333, 0.5361], ["N", 0.5, 0.0, 0.5361], ["N", 0.6667, 0.3333, 0.5361], ["N", 0.8333, 0.6667, 0.5361], ["N", 0.8333, 0.1667, 0.5361], ["Ga", 0.0, 0.5, 0.4938], ["Ga", 0.1667, 0.8333, 0.4938], ["Ga", 0.0, 0.0, 0.4938], ["Ga", 0.1667, 0.3333, 0.4938], ["Ga", 0.3333, 0.6667, 0.4938], ["Ga", 0.3333, 0.1667, 0.4938], ["Ga", 0.5, 0.5, 0.4938], ["Ga", 0.6667, 0.8333, 0.4938], ["Ga", 0.5, 0.0, 0.4938], ["Ga", 0.6667, 0.3333, 0.4938], ["Ga", 0.8333, 0.6667, 0.4938], ["Ga", 0.8333, 0.1667, 0.4938], ["N", 0.1667, 0.6667, 0.48], ["N", 0.3333, 1.0, 0.48], ["N", 0.1667, 0.1667, 0.48], ["N", 0.3333, 0.5, 0.48], ["N", 0.5, 0.8333, 0.48], ["N", 0.5, 0.3333, 0.48], ["N", 0.6667, 0.6667, 0.48], ["N", 0.8333, 1.0, 0.48], ["N", 0.6667, 0.1667, 0.48], ["N", 0.8333, 0.5, 0.48], ["N", 0.0, 0.8333, 0.48], ["N", 1.0, 0.3333, 0.48], ["Ga", 0.1667, 0.6667, 0.4377], ["Ga", 0.3333, 1.0, 0.4377], ["Ga", 0.1667, 0.1667, 0.4377], ["Ga", 0.3333, 0.5, 0.4377], ["Ga", 0.5, 0.8333, 0.4377], ["Ga", 0.5, 0.3333, 0.4377], ["Ga", 0.6667, 0.6667, 0.4377], ["Ga", 0.8333, 1.0, 0.4377], ["Ga", 0.6667, 0.1667, 0.4377], ["Ga", 0.8333, 0.5, 0.4377], ["Ga", 0.0, 0.8333, 0.4377], ["Ga", 1.0, 0.3333, 0.4377], ["N", 0.0, 0.5, 0.4239], ["N", 0.1667, 0.8333, 0.4239], ["N", 0.0, 0.0, 0.4239], ["N", 0.1667, 0.3333, 0.4239], ["N", 0.3333, 0.6667, 0.4239], ["N", 0.3333, 0.1667, 0.4239], ["N", 0.5, 0.5, 0.4239], ["N", 0.6667, 0.8333, 0.4239], ["N", 0.5, 0.0, 0.4239], ["N", 0.6667, 0.3333, 0.4239], ["N", 0.8333, 0.6667, 0.4239], ["N", 0.8333, 0.1667, 0.4239], ["Ga", 0.0, 0.5, 0.3816], ["Ga", 0.1667, 0.8333, 0.3816], ["Ga", 0.0, 0.0, 0.3816], ["Ga", 0.1667, 0.3333, 0.3816], ["Ga", 0.3333, 0.6667, 0.3816], ["Ga", 0.3333, 0.1667, 0.3816], ["Ga", 0.5, 0.5, 0.3816], ["Ga", 0.6667, 0.8333, 0.3816], ["Ga", 0.5, 0.0, 0.3816], ["Ga", 0.6667, 0.3333, 0.3816], ["Ga", 0.8333, 0.6667, 0.3816], ["Ga", 0.8333, 0.1667, 0.3816], ["N", 0.1667, 0.6667, 0.3678], ["N", 0.3333, 1.0, 0.3678], ["N", 0.1667, 0.1667, 0.3678], ["N", 0.3333, 0.5, 0.3678], ["N", 0.5, 0.8333, 0.3678], ["N", 0.5, 0.3333, 0.3678], ["N", 0.6667, 0.6667, 0.3678], ["N", 0.8333, 1.0, 0.3678], ["N", 0.6667, 0.1667, 0.3678], ["N", 0.8333, 0.5, 0.3678], ["N", 0.0, 0.8333, 0.3678], ["N", 1.0, 0.3333, 0.3678], ["H", 0.3333, 1.0, 0.3458], ["H", 0.1667, 0.1667, 0.3458], ["H", 0.3333, 0.5, 0.3458], ["H", 0.5, 0.8333, 0.3458], ["H", 0.6667, 0.6667, 0.3458], ["H", 0.6667, 0.1667, 0.3458], ["H", 0.8333, 0.5, 0.3458], ["H", 0.0, 0.8333, 0.3458], ["H", 1.0, 0.3333, 0.3458], ["Ga", 0.999, 0.4928, 0.0035], ["Ga", 0.1705, 0.8404, 0.0026], ["Ga", 0.9979, 0.9934, 0.9987], ["Ga", 0.1721, 0.3298, 0.0006], ["Ga", 0.3289, 0.6644, 0.9981], ["Ga", 0.3379, 0.167, 0.0011], ["Ga", 0.5013, 0.5021, 0.0007], ["Ga", 0.6672, 0.8329, 0.0019], ["Ga", 0.5028, 0.9993, 0.9993], ["Ga", 0.6698, 0.3352, 0.9975], ["Ga", 0.837, 0.6648, 0.9997], ["Ga", 0.8376, 0.1658, 0.9991], ["N", 0.1664, 0.6671, 0.013], ["N", 0.3406, 0.0043, 0.0158], ["N", 0.1666, 0.1605, 0.0132], ["N", 0.3324, 0.5009, 0.0141], ["N", 0.4966, 0.8287, 0.0135], ["N", 0.5042, 0.3362, 0.0135], ["N", 0.6703, 0.6664, 0.0137], ["N", 0.834, 0.9996, 0.014], ["N", 0.6721, 0.1689, 0.0122], ["N", 0.8335, 0.4976, 0.0147], ["N", 0.9989, 0.8314, 0.015], ["N", 0.0043, 0.3273, 0.0149], ["Ga", 0.1676, 0.6672, 0.056], ["Ga", 0.335, 0.0012, 0.0568], ["Ga", 0.1663, 0.1651, 0.0557], ["Ga", 0.3331, 0.5005, 0.056], ["Ga", 0.4989, 0.8328, 0.0558], ["Ga", 0.5013, 0.3338, 0.0558], ["Ga", 0.6676, 0.6665, 0.056], ["Ga", 0.834, 0.0005, 0.056], ["Ga", 0.6677, 0.1675, 0.055], ["Ga", 0.8323, 0.4996, 0.0562], ["Ga", 0.9993, 0.8331, 0.0563], ["Ga", 0.0003, 0.3314, 0.0566], ["N", 0.0, 0.5, 0.0699], ["N", 0.1667, 0.8333, 0.0699], ["N", 0.0, 0.0, 0.0699], ["N", 0.1667, 0.3333, 0.0699], ["N", 0.3333, 0.6667, 0.0699], ["N", 0.3333, 0.1667, 0.0699], ["N", 0.5, 0.5, 0.0699], ["N", 0.6667, 0.8333, 0.0699], ["N", 0.5, 0.0, 0.0699], ["N", 0.6667, 0.3333, 0.0699], ["N", 0.8333, 0.6667, 0.0699], ["N", 0.8333, 0.1667, 0.0699], ["Ga", 0.0, 0.5, 0.1122], ["Ga", 0.1667, 0.8333, 0.1122], ["Ga", 0.0, 0.0, 0.1122], ["Ga", 0.1667, 0.3333, 0.1122], ["Ga", 0.3333, 0.6667, 0.1122], ["Ga", 0.3333, 0.1667, 0.1122], ["Ga", 0.5, 0.5, 0.1122], ["Ga", 0.6667, 0.8333, 0.1122], ["Ga", 0.5, 0.0, 0.1122], ["Ga", 0.6667, 0.3333, 0.1122], ["Ga", 0.8333, 0.6667, 0.1122], ["Ga", 0.8333, 0.1667, 0.1122], ["N", 0.1667, 0.6667, 0.126], ["N", 0.3333, 1.0, 0.126], ["N", 0.1667, 0.1667, 0.126], ["N", 0.3333, 0.5, 0.126], ["N", 0.5, 0.8333, 0.126], ["N", 0.5, 0.3333, 0.126], ["N", 0.6667, 0.6667, 0.126], ["N", 0.8333, 1.0, 0.126], ["N", 0.6667, 0.1667, 0.126], ["N", 0.8333, 0.5, 0.126], ["N", 0.0, 0.8333, 0.126], ["N", 1.0, 0.3333, 0.126], ["Ga", 0.1667, 0.6667, 0.1683], ["Ga", 0.3333, 1.0, 0.1683], ["Ga", 0.1667, 0.1667, 0.1683], ["Ga", 0.3333, 0.5, 0.1683], ["Ga", 0.5, 0.8333, 0.1683], ["Ga", 0.5, 0.3333, 0.1683], ["Ga", 0.6667, 0.6667, 0.1683], ["Ga", 0.8333, 1.0, 0.1683], ["Ga", 0.6667, 0.1667, 0.1683], ["Ga", 0.8333, 0.5, 0.1683], ["Ga", 0.0, 0.8333, 0.1683], ["Ga", 1.0, 0.3333, 0.1683], ["N", 0.0, 0.5, 0.1821], ["N", 0.1667, 0.8333, 0.1821], ["N", 0.0, 0.0, 0.1821], ["N", 0.1667, 0.3333, 0.1821], ["N", 0.3333, 0.6667, 0.1821], ["N", 0.3333, 0.1667, 0.1821], ["N", 0.5, 0.5, 0.1821], ["N", 0.6667, 0.8333, 0.1821], ["N", 0.5, 0.0, 0.1821], ["N", 0.6667, 0.3333, 0.1821], ["N", 0.8333, 0.6667, 0.1821], ["N", 0.8333, 0.1667, 0.1821], ["Ga", 0.0, 0.5, 0.2244], ["Ga", 0.1667, 0.8333, 0.2244], ["Ga", 0.0, 0.0, 0.2244], ["Ga", 0.1667, 0.3333, 0.2244], ["Ga", 0.3333, 0.6667, 0.2244], ["Ga", 0.3333, 0.1667, 0.2244], ["Ga", 0.5, 0.5, 0.2244], ["Ga", 0.6667, 0.8333, 0.2244], ["Ga", 0.5, 0.0, 0.2244], ["Ga", 0.6667, 0.3333, 0.2244], ["Ga", 0.8333, 0.6667, 0.2244], ["Ga", 0.8333, 0.1667, 0.2244], ["N", 0.1667, 0.6667, 0.2382], ["N", 0.3333, 1.0, 0.2382], ["N", 0.1667, 0.1667, 0.2382], ["N", 0.3333, 0.5, 0.2382], ["N", 0.5, 0.8333, 0.2382], ["N", 0.5, 0.3333, 0.2382], ["N", 0.6667, 0.6667, 0.2382], ["N", 0.8333, 1.0, 0.2382], ["N", 0.6667, 0.1667, 0.2382], ["N", 0.8333, 0.5, 0.2382], ["N", 0.0, 0.8333, 0.2382], ["N", 1.0, 0.3333, 0.2382], ["H", 0.3333, 1.0, 0.2602], ["H", 0.1667, 0.1667, 0.2602], ["H", 0.3333, 0.5, 0.2602], ["H", 0.5, 0.8333, 0.2602], ["H", 0.6667, 0.6667, 0.2602], ["H", 0.6667, 0.1667, 0.2602], ["H", 0.8333, 0.5, 0.2602], ["H", 0.0, 0.8333, 0.2602], ["H", 1.0, 0.3333, 0.2602], ["O", 0.6735, 0.3489, 0.7986], ["O", 0.9862, 0.0713, 0.7276], ["O", 0.2002, 0.1941, 0.6966], ["O", 0.9766, 0.4424, 0.9649], ["Al", 0.6615, 0.3363, 0.8378], ["Al", 0.1553, 0.6661, 0.7752], ["Al", 0.8177, 0.9759, 0.9447], ["O", 0.5926, 0.8032, 0.796], ["Sc", 0.1919, 0.9987, 0.6705], ["Sc", 0.3578, 0.8323, 0.6662], ["Al", 0.8433, 0.6172, 0.7657], ["O", 0.1256, 0.2926, 0.7565], ["Al", 0.56, 0.9186, 0.7744], ["Al", 0.6453, 0.1106, 0.8823], ["Al", 0.0214, 0.931, 0.7323], ["O", 0.8228, 0.444, 0.9109], ["O", 0.8392, 0.4423, 0.848], ["Sc", 0.3649, 0.9986, 0.7332], ["O", 0.5163, 0.9294, 0.8779], ["O", 0.0082, 0.8509, 0.6977], ["Al", 0.6444, 0.3399, 0.9219], ["O", 0.6586, 0.8316, 0.6405], ["O", 0.0089, 0.9762, 0.6493], ["Al", 0.7386, 0.1209, 0.8233], ["Al", 0.3491, 0.8993, 0.8901], ["Sc", 0.5286, 0.6554, 0.6624], ["Sc", 0.4609, 0.7109, 0.8787], ["O", 0.2922, 0.7175, 0.8967], ["O", 0.5295, 0.6778, 0.9116], ["O", 0.4853, 0.0027, 0.9609], ["Sc", 0.5545, 0.4475, 0.7848], ["O", 0.7986, 0.965, 0.9081], ["O", 0.5249, 0.3574, 0.8482], ["Al", 0.2092, 0.2094, 0.737], ["O", 0.3773, 0.49, 0.8686], ["O", 0.2585, 0.8861, 0.6968], ["Sc", 0.9428, 0.4048, 0.884], ["O", 0.0837, 0.4476, 0.8507], ["O", 0.9528, 0.9531, 0.96], ["O", 0.4372, 0.5256, 0.797], ["Sc", 0.3549, 0.3359, 0.6707], ["Al", 0.3514, 0.0249, 0.9489], ["O", 0.4988, 0.7922, 0.689], ["O", 0.523, 0.6576, 0.7347], ["Sc", 0.7852, 0.8374, 0.7852], ["Al", 0.7092, 0.9924, 0.6593], ["O", 0.5355, 0.201, 0.7495], ["Al", 0.0217, 0.3246, 0.9476], ["O", 0.3513, 0.511, 0.6882], ["O", 0.873, 0.156, 0.9581], ["O", 0.4807, 0.5199, 0.9617], ["O", 0.3229, 0.1662, 0.6457], ["O", 0.2528, 0.5708, 0.7753], ["Al", 0.6791, 0.2377, 0.7715], ["O", 0.2708, 0.9303, 0.8591], ["O", 0.0036, 0.5041, 0.6466], ["O", 0.3508, 0.6597, 0.8353], ["O", 0.2136, 0.8611, 0.6438], ["O", 0.3837, 0.8313, 0.7919], ["Sc", 0.6583, 0.9191, 0.7167], ["Sc", 0.9223, 0.1523, 0.7608], ["Al", 0.8761, 0.0557, 0.8775], ["O", 0.6569, 0.8363, 0.9614], ["Sc", 0.8403, 0.5021, 0.6661], ["O", 0.6851, 0.5025, 0.744], ["O", 0.9992, 0.3284, 0.6968], ["O", 0.867, 0.6579, 0.9607], ["O", 0.8144, 0.9484, 0.6841], ["O", 0.1191, 0.6772, 0.8125], ["O", 0.9003, 0.2531, 0.8075], ["O", 0.9608, 0.5608, 0.7056], ["O", 0.4923, 0.4849, 0.6421], ["Al", 0.6051, 0.5694, 0.7192], ["O", 0.7016, 0.3745, 0.9587], ["O", 0.4675, 0.1415, 0.6957], ["Al", 0.3863, 0.6481, 0.7133], ["O", 0.8544, 0.1395, 0.6442], ["O", 0.9606, 0.5537, 0.7718], ["O", 0.3294, 0.6596, 0.644], ["O", 0.578, 0.1778, 0.9062], ["O", 0.7364, 0.957, 0.7562], ["Al", 0.5068, 0.681, 0.9474], ["Sc", 0.2915, 0.8107, 0.8301], ["Sc", 0.9684, 0.4672, 0.8173], ["O", 0.8357, 0.1962, 0.8842], ["Sc", 0.017, 0.1621, 0.8242], ["O", 0.6968, 0.6795, 0.6898], ["O", 0.6403, 0.0841, 0.7909], ["O", 0.0437, 0.1042, 0.863], ["Sc", 0.9973, 0.1511, 0.6813], ["O", 0.5367, 0.4086, 0.9118], ["O", 0.0642, 0.6608, 0.9317], ["Al", 0.124, 0.7195, 0.7121], ["O", 0.8503, 0.6766, 0.6474], ["O", 0.2023, 0.0429, 0.7416], ["O", 0.4934, 0.9171, 0.7393], ["Sc", 0.3545, 0.3344, 0.9372], ["O", 0.2911, 0.9783, 0.914], ["O", 0.6855, 0.0779, 0.6904], ["Al", 0.1961, 0.6194, 0.9276], ["O", 0.7383, 0.6327, 0.7932], ["Al", 0.2687, 0.4069, 0.7795], ["Al", 0.6134, 0.1738, 0.6731], ["Sc", 0.0264, 0.8275, 0.9379], ["O", 0.1992, 0.3407, 0.8156], ["O", 0.5091, 0.4032, 0.7023], ["O", 0.2898, 0.2392, 0.8972], ["Sc", 0.177, 0.0368, 0.8826], ["O", 0.0179, 0.896, 0.9005], ["O", 0.0901, 0.4349, 0.9164], ["O", 0.1721, 0.3228, 0.96], ["O", 0.6803, 0.316, 0.6462], ["O", 0.1824, 0.7826, 0.747], ["Al", 0.251, 0.4699, 0.8435], ["O", 0.1895, 0.907, 0.9658], ["O", 0.2297, 0.6435, 0.7022], ["Sc", 0.1548, 0.4819, 0.6704], ["O", 0.5389, 0.0086, 0.6463], ["O", 0.6416, 0.169, 0.8458], ["O", 0.9538, 0.0315, 0.7915], ["Al", 0.4142, 0.6736, 0.7986], ["O", 0.332, 0.6606, 0.9561], ["O", 0.3645, 0.1872, 0.9603], ["O", 0.8261, 0.2745, 0.7487], ["O", 0.7958, 0.0214, 0.8418], ["O", 0.1639, 0.325, 0.6484], ["O", 0.9025, 0.7922, 0.7539], ["Al", 0.4418, 0.3758, 0.8786], ["Al", 0.8641, 0.8172, 0.673], ["Al", 0.891, 0.3763, 0.7168], ["O", 0.365, 0.3364, 0.7585], ["Al", 0.5705, 0.2997, 0.7176], ["Al", 0.8912, 0.5224, 0.9453], ["O", 0.7298, 0.3369, 0.6986]]}, "structure_after_r2scan": {"lattice_angstrom": [[9.567, 5.524, 0.0], [-9.567, 5.524, 0.0], [0.0, 0.0, 46.298]], "sites_fractional": [["Ga", 0.9997, 0.5015, 0.6062], ["Ga", 0.1701, 0.8358, 0.6051], ["Ga", 0.9995, 0.9974, 0.6086], ["Ga", 0.1653, 0.3317, 0.6078], ["Ga", 0.3304, 0.6646, 0.6039], ["Ga", 0.332, 0.1664, 0.6064], ["Ga", 0.4988, 0.4956, 0.6033], ["Ga", 0.6663, 0.8336, 0.6015], ["Ga", 0.5044, 0.0029, 0.6053], ["Ga", 0.6656, 0.3282, 0.6063], ["Ga", 0.8351, 0.6704, 0.607], ["Ga", 0.8396, 0.1671, 0.6058], ["N", 0.1645, 0.6667, 0.5916], ["N", 0.3384, 0.0038, 0.5919], ["N", 0.1632, 0.165, 0.5931], ["N", 0.3303, 0.4968, 0.5916], ["N", 0.497, 0.8335, 0.5909], ["N", 0.5006, 0.3291, 0.5918], ["N", 0.6677, 0.665, 0.5915], ["N", 0.8378, 0.9993, 0.5914], ["N", 0.6718, 0.1664, 0.5919], ["N", 0.8311, 0.5004, 0.5933], ["N", 0.0016, 0.8343, 0.5926], ["N", 0.0023, 0.3361, 0.5926], ["Ga", 0.1659, 0.6667, 0.5497], ["Ga", 0.3344, 0.001, 0.5499], ["Ga", 0.1656, 0.1663, 0.5507], ["Ga", 0.3319, 0.4989, 0.5497], ["Ga", 0.4989, 0.8337, 0.5492], ["Ga", 0.5, 0.3319, 0.5498], ["Ga", 0.6674, 0.666, 0.5495], ["Ga", 0.8355, 0.0009, 0.5497], ["Ga", 0.6675, 0.1667, 0.5499], ["Ga", 0.833, 0.5003, 0.5506], ["Ga", 1.0, 0.834, 0.5504], ["Ga", 0.0008, 0.3339, 0.5503], ["N", 0.0, 0.5, 0.5361], ["N", 0.1667, 0.8333, 0.5361], ["N", 0.0, 0.0, 0.5361], ["N", 0.1667, 0.3333, 0.5361], ["N", 0.3333, 0.6667, 0.5361], ["N", 0.3333, 0.1667, 0.5361], ["N", 0.5, 0.5, 0.5361], ["N", 0.6667, 0.8333, 0.5361], ["N", 0.5, 0.0, 0.5361], ["N", 0.6667, 0.3333, 0.5361], ["N", 0.8333, 0.6667, 0.5361], ["N", 0.8333, 0.1667, 0.5361], ["Ga", 0.0, 0.5, 0.4938], ["Ga", 0.1667, 0.8333, 0.4938], ["Ga", 0.0, 0.0, 0.4938], ["Ga", 0.1667, 0.3333, 0.4938], ["Ga", 0.3333, 0.6667, 0.4938], ["Ga", 0.3333, 0.1667, 0.4938], ["Ga", 0.5, 0.5, 0.4938], ["Ga", 0.6667, 0.8333, 0.4938], ["Ga", 0.5, 0.0, 0.4938], ["Ga", 0.6667, 0.3333, 0.4938], ["Ga", 0.8333, 0.6667, 0.4938], ["Ga", 0.8333, 0.1667, 0.4938], ["N", 0.1667, 0.6667, 0.48], ["N", 0.3333, 1.0, 0.48], ["N", 0.1667, 0.1667, 0.48], ["N", 0.3333, 0.5, 0.48], ["N", 0.5, 0.8333, 0.48], ["N", 0.5, 0.3333, 0.48], ["N", 0.6667, 0.6667, 0.48], ["N", 0.8333, 1.0, 0.48], ["N", 0.6667, 0.1667, 0.48], ["N", 0.8333, 0.5, 0.48], ["N", 0.0, 0.8333, 0.48], ["N", 1.0, 0.3333, 0.48], ["Ga", 0.1667, 0.6667, 0.4377], ["Ga", 0.3333, 1.0, 0.4377], ["Ga", 0.1667, 0.1667, 0.4377], ["Ga", 0.3333, 0.5, 0.4377], ["Ga", 0.5, 0.8333, 0.4377], ["Ga", 0.5, 0.3333, 0.4377], ["Ga", 0.6667, 0.6667, 0.4377], ["Ga", 0.8333, 1.0, 0.4377], ["Ga", 0.6667, 0.1667, 0.4377], ["Ga", 0.8333, 0.5, 0.4377], ["Ga", 0.0, 0.8333, 0.4377], ["Ga", 1.0, 0.3333, 0.4377], ["N", 0.0, 0.5, 0.4239], ["N", 0.1667, 0.8333, 0.4239], ["N", 0.0, 0.0, 0.4239], ["N", 0.1667, 0.3333, 0.4239], ["N", 0.3333, 0.6667, 0.4239], ["N", 0.3333, 0.1667, 0.4239], ["N", 0.5, 0.5, 0.4239], ["N", 0.6667, 0.8333, 0.4239], ["N", 0.5, 0.0, 0.4239], ["N", 0.6667, 0.3333, 0.4239], ["N", 0.8333, 0.6667, 0.4239], ["N", 0.8333, 0.1667, 0.4239], ["Ga", 0.0, 0.5, 0.3816], ["Ga", 0.1667, 0.8333, 0.3816], ["Ga", 0.0, 0.0, 0.3816], ["Ga", 0.1667, 0.3333, 0.3816], ["Ga", 0.3333, 0.6667, 0.3816], ["Ga", 0.3333, 0.1667, 0.3816], ["Ga", 0.5, 0.5, 0.3816], ["Ga", 0.6667, 0.8333, 0.3816], ["Ga", 0.5, 0.0, 0.3816], ["Ga", 0.6667, 0.3333, 0.3816], ["Ga", 0.8333, 0.6667, 0.3816], ["Ga", 0.8333, 0.1667, 0.3816], ["N", 0.1667, 0.6667, 0.3678], ["N", 0.3333, 1.0, 0.3678], ["N", 0.1667, 0.1667, 0.3678], ["N", 0.3333, 0.5, 0.3678], ["N", 0.5, 0.8333, 0.3678], ["N", 0.5, 0.3333, 0.3678], ["N", 0.6667, 0.6667, 0.3678], ["N", 0.8333, 1.0, 0.3678], ["N", 0.6667, 0.1667, 0.3678], ["N", 0.8333, 0.5, 0.3678], ["N", 0.0, 0.8333, 0.3678], ["N", 1.0, 0.3333, 0.3678], ["H", 0.3333, 1.0, 0.3458], ["H", 0.1667, 0.1667, 0.3458], ["H", 0.3333, 0.5, 0.3458], ["H", 0.5, 0.8333, 0.3458], ["H", 0.6667, 0.6667, 0.3458], ["H", 0.6667, 0.1667, 0.3458], ["H", 0.8333, 0.5, 0.3458], ["H", 0.0, 0.8333, 0.3458], ["H", 1.0, 0.3333, 0.3458], ["Ga", 0.9961, 0.4943, 0.0036], ["Ga", 0.1691, 0.8424, 0.0025], ["Ga", 0.9956, 0.9946, 0.9989], ["Ga", 0.169, 0.3315, 0.0007], ["Ga", 0.3265, 0.6651, 0.9981], ["Ga", 0.3357, 0.1685, 0.001], ["Ga", 0.4992, 0.5038, 0.0004], ["Ga", 0.6649, 0.8336, 0.0017], ["Ga", 0.4999, 0.0005, 0.9991], ["Ga", 0.6674, 0.3374, 0.9977], ["Ga", 0.8354, 0.6669, 0.0002], ["Ga", 0.8351, 0.1667, 0.9993], ["N", 0.1644, 0.6683, 0.0129], ["N", 0.3391, 0.0061, 0.0159], ["N", 0.1646, 0.1623, 0.0131], ["N", 0.3303, 0.502, 0.0141], ["N", 0.4944, 0.8299, 0.0133], ["N", 0.5019, 0.3379, 0.0134], ["N", 0.6682, 0.6676, 0.0137], ["N", 0.8317, 0.0004, 0.0141], ["N", 0.6697, 0.1702, 0.0121], ["N", 0.8314, 0.499, 0.0149], ["N", 0.9979, 0.8335, 0.0151], ["N", 0.0017, 0.3288, 0.0149], ["Ga", 0.1674, 0.6674, 0.0559], ["Ga", 0.3349, 0.0015, 0.0568], ["Ga", 0.1661, 0.1654, 0.0557], ["Ga", 0.3329, 0.5007, 0.056], ["Ga", 0.4985, 0.8329, 0.0556], ["Ga", 0.501, 0.3341, 0.0557], ["Ga", 0.6672, 0.6666, 0.056], ["Ga", 0.8336, 0.0005, 0.056], ["Ga", 0.6672, 0.1676, 0.055], ["Ga", 0.832, 0.4997, 0.0563], ["Ga", 0.9992, 0.8335, 0.0564], ["Ga", 0.0, 0.3316, 0.0566], ["N", 0.0, 0.5, 0.0699], ["N", 0.1667, 0.8333, 0.0699], ["N", 0.0, 0.0, 0.0699], ["N", 0.1667, 0.3333, 0.0699], ["N", 0.3333, 0.6667, 0.0699], ["N", 0.3333, 0.1667, 0.0699], ["N", 0.5, 0.5, 0.0699], ["N", 0.6667, 0.8333, 0.0699], ["N", 0.5, 0.0, 0.0699], ["N", 0.6667, 0.3333, 0.0699], ["N", 0.8333, 0.6667, 0.0699], ["N", 0.8333, 0.1667, 0.0699], ["Ga", 0.0, 0.5, 0.1122], ["Ga", 0.1667, 0.8333, 0.1122], ["Ga", 0.0, 0.0, 0.1122], ["Ga", 0.1667, 0.3333, 0.1122], ["Ga", 0.3333, 0.6667, 0.1122], ["Ga", 0.3333, 0.1667, 0.1122], ["Ga", 0.5, 0.5, 0.1122], ["Ga", 0.6667, 0.8333, 0.1122], ["Ga", 0.5, 0.0, 0.1122], ["Ga", 0.6667, 0.3333, 0.1122], ["Ga", 0.8333, 0.6667, 0.1122], ["Ga", 0.8333, 0.1667, 0.1122], ["N", 0.1667, 0.6667, 0.126], ["N", 0.3333, 1.0, 0.126], ["N", 0.1667, 0.1667, 0.126], ["N", 0.3333, 0.5, 0.126], ["N", 0.5, 0.8333, 0.126], ["N", 0.5, 0.3333, 0.126], ["N", 0.6667, 0.6667, 0.126], ["N", 0.8333, 1.0, 0.126], ["N", 0.6667, 0.1667, 0.126], ["N", 0.8333, 0.5, 0.126], ["N", 0.0, 0.8333, 0.126], ["N", 1.0, 0.3333, 0.126], ["Ga", 0.1667, 0.6667, 0.1683], ["Ga", 0.3333, 1.0, 0.1683], ["Ga", 0.1667, 0.1667, 0.1683], ["Ga", 0.3333, 0.5, 0.1683], ["Ga", 0.5, 0.8333, 0.1683], ["Ga", 0.5, 0.3333, 0.1683], ["Ga", 0.6667, 0.6667, 0.1683], ["Ga", 0.8333, 1.0, 0.1683], ["Ga", 0.6667, 0.1667, 0.1683], ["Ga", 0.8333, 0.5, 0.1683], ["Ga", 0.0, 0.8333, 0.1683], ["Ga", 1.0, 0.3333, 0.1683], ["N", 0.0, 0.5, 0.1821], ["N", 0.1667, 0.8333, 0.1821], ["N", 0.0, 0.0, 0.1821], ["N", 0.1667, 0.3333, 0.1821], ["N", 0.3333, 0.6667, 0.1821], ["N", 0.3333, 0.1667, 0.1821], ["N", 0.5, 0.5, 0.1821], ["N", 0.6667, 0.8333, 0.1821], ["N", 0.5, 0.0, 0.1821], ["N", 0.6667, 0.3333, 0.1821], ["N", 0.8333, 0.6667, 0.1821], ["N", 0.8333, 0.1667, 0.1821], ["Ga", 0.0, 0.5, 0.2244], ["Ga", 0.1667, 0.8333, 0.2244], ["Ga", 0.0, 0.0, 0.2244], ["Ga", 0.1667, 0.3333, 0.2244], ["Ga", 0.3333, 0.6667, 0.2244], ["Ga", 0.3333, 0.1667, 0.2244], ["Ga", 0.5, 0.5, 0.2244], ["Ga", 0.6667, 0.8333, 0.2244], ["Ga", 0.5, 0.0, 0.2244], ["Ga", 0.6667, 0.3333, 0.2244], ["Ga", 0.8333, 0.6667, 0.2244], ["Ga", 0.8333, 0.1667, 0.2244], ["N", 0.1667, 0.6667, 0.2382], ["N", 0.3333, 1.0, 0.2382], ["N", 0.1667, 0.1667, 0.2382], ["N", 0.3333, 0.5, 0.2382], ["N", 0.5, 0.8333, 0.2382], ["N", 0.5, 0.3333, 0.2382], ["N", 0.6667, 0.6667, 0.2382], ["N", 0.8333, 1.0, 0.2382], ["N", 0.6667, 0.1667, 0.2382], ["N", 0.8333, 0.5, 0.2382], ["N", 0.0, 0.8333, 0.2382], ["N", 1.0, 0.3333, 0.2382], ["H", 0.3333, 1.0, 0.2602], ["H", 0.1667, 0.1667, 0.2602], ["H", 0.3333, 0.5, 0.2602], ["H", 0.5, 0.8333, 0.2602], ["H", 0.6667, 0.6667, 0.2602], ["H", 0.6667, 0.1667, 0.2602], ["H", 0.8333, 0.5, 0.2602], ["H", 0.0, 0.8333, 0.2602], ["H", 1.0, 0.3333, 0.2602], ["O", 0.6565, 0.3534, 0.7988], ["O", 0.9782, 0.0752, 0.7282], ["O", 0.1884, 0.1955, 0.6964], ["O", 0.9675, 0.4426, 0.965], ["Al", 0.6435, 0.341, 0.8379], ["Al", 0.1315, 0.665, 0.7739], ["Al", 0.8136, 0.9776, 0.9446], ["O", 0.5781, 0.8081, 0.7959], ["Sc", 0.1831, 0.0028, 0.6703], ["Sc", 0.3483, 0.8361, 0.6665], ["Al", 0.8248, 0.6214, 0.7657], ["O", 0.1103, 0.2992, 0.756], ["Al", 0.5482, 0.9256, 0.7744], ["Al", 0.6275, 0.1174, 0.8827], ["Al", 0.0109, 0.9327, 0.7329], ["O", 0.812, 0.4527, 0.9111], ["O", 0.8209, 0.4455, 0.8485], ["Sc", 0.3543, 0.0039, 0.7334], ["O", 0.5013, 0.9357, 0.8785], ["O", 0.9986, 0.8477, 0.6986], ["Al", 0.6336, 0.3499, 0.9222], ["O", 0.6541, 0.8342, 0.641], ["O", 0.9996, 0.975, 0.6495], ["Al", 0.722, 0.1274, 0.8236], ["Al", 0.3307, 0.8982, 0.8897], ["Sc", 0.5171, 0.6587, 0.6622], ["Sc", 0.4498, 0.7173, 0.8781], ["O", 0.2799, 0.7188, 0.8965], ["O", 0.5199, 0.6831, 0.9107], ["O", 0.4796, 0.0046, 0.9608], ["Sc", 0.5363, 0.4521, 0.7847], ["O", 0.7909, 0.9703, 0.9083], ["O", 0.5073, 0.3628, 0.8483], ["Al", 0.1919, 0.2111, 0.7372], ["O", 0.3592, 0.4947, 0.8686], ["O", 0.2511, 0.8948, 0.6967], ["Sc", 0.9292, 0.4112, 0.8841], ["O", 0.0684, 0.4569, 0.8507], ["O", 0.9496, 0.9566, 0.9602], ["O", 0.4199, 0.532, 0.7966], ["Sc", 0.3438, 0.3388, 0.6708], ["Al", 0.348, 0.0298, 0.9483], ["O", 0.49, 0.7971, 0.6887], ["O", 0.5112, 0.664, 0.7341], ["Sc", 0.7708, 0.8429, 0.7859], ["Al", 0.7008, 0.9942, 0.6598], ["O", 0.5223, 0.2056, 0.7494], ["Al", 0.0137, 0.3261, 0.9475], ["O", 0.3397, 0.5156, 0.6886], ["O", 0.8682, 0.1572, 0.9584], ["O", 0.475, 0.5235, 0.9615], ["O", 0.315, 0.1696, 0.6458], ["O", 0.2353, 0.5769, 0.7747], ["Al", 0.6661, 0.2447, 0.7716], ["O", 0.2516, 0.9298, 0.8591], ["O", 0.9971, 0.5076, 0.6464], ["O", 0.3347, 0.6669, 0.8348], ["O", 0.2044, 0.8628, 0.6439], ["O", 0.3731, 0.841, 0.7916], ["Sc", 0.6479, 0.9193, 0.717], ["Sc", 0.9087, 0.1575, 0.7612], ["Al", 0.8597, 0.0622, 0.8776], ["O", 0.653, 0.837, 0.9613], ["Sc", 0.8317, 0.5034, 0.6662], ["O", 0.6692, 0.5068, 0.7442], ["O", 0.9895, 0.3329, 0.6971], ["O", 0.8659, 0.6631, 0.9615], ["O", 0.8067, 0.9505, 0.6848], ["O", 0.102, 0.6821, 0.8114], ["O", 0.8842, 0.2603, 0.8082], ["O", 0.9506, 0.5635, 0.7051], ["O", 0.4841, 0.4878, 0.6424], ["Al", 0.5913, 0.5729, 0.7191], ["O", 0.6942, 0.3816, 0.959], ["O", 0.4595, 0.1454, 0.6955], ["Al", 0.3744, 0.655, 0.713], ["O", 0.8472, 0.1402, 0.6446], ["O", 0.9393, 0.5549, 0.7714], ["O", 0.3252, 0.6638, 0.6439], ["O", 0.5647, 0.186, 0.9073], ["O", 0.7249, 0.9629, 0.7564], ["Al", 0.5013, 0.684, 0.9467], ["Sc", 0.2743, 0.8168, 0.8288], ["Sc", 0.9501, 0.4727, 0.8176], ["O", 0.8182, 0.2014, 0.8846], ["Sc", 0.0012, 0.1697, 0.8247], ["O", 0.6859, 0.6824, 0.6899], ["O", 0.6281, 0.0911, 0.7908], ["O", 0.0283, 0.1114, 0.8635], ["Sc", 0.9865, 0.1542, 0.682], ["O", 0.5243, 0.416, 0.9115], ["O", 0.0568, 0.6618, 0.9316], ["Al", 0.1091, 0.7285, 0.7109], ["O", 0.8415, 0.6774, 0.6477], ["O", 0.191, 0.0471, 0.7422], ["O", 0.4819, 0.9203, 0.7389], ["Sc", 0.3432, 0.3361, 0.9374], ["O", 0.2775, 0.9796, 0.9141], ["O", 0.6787, 0.0814, 0.6908], ["Al", 0.1879, 0.6196, 0.9274], ["O", 0.7206, 0.6367, 0.7933], ["Al", 0.2525, 0.4131, 0.779], ["Al", 0.6068, 0.1773, 0.6736], ["Sc", 0.0245, 0.8317, 0.9379], ["O", 0.1812, 0.349, 0.8153], ["O", 0.4966, 0.4066, 0.7022], ["O", 0.2767, 0.2437, 0.8977], ["Sc", 0.1616, 0.0407, 0.8824], ["O", 0.0071, 0.9003, 0.9012], ["O", 0.0794, 0.4351, 0.9162], ["O", 0.1653, 0.3265, 0.9602], ["O", 0.6752, 0.3172, 0.6463], ["O", 0.1636, 0.7848, 0.7464], ["Al", 0.2351, 0.4785, 0.8432], ["O", 0.1875, 0.9103, 0.966], ["O", 0.2203, 0.6544, 0.7009], ["Sc", 0.1452, 0.4859, 0.6707], ["O", 0.5329, 0.0102, 0.6465], ["O", 0.6232, 0.1737, 0.846], ["O", 0.9392, 0.0386, 0.7921], ["Al", 0.3982, 0.6808, 0.798], ["O", 0.325, 0.6612, 0.9558], ["O", 0.3595, 0.1908, 0.9602], ["O", 0.8135, 0.2801, 0.7489], ["O", 0.7798, 0.0283, 0.842], ["O", 0.1574, 0.3301, 0.6484], ["O", 0.8878, 0.7975, 0.7545], ["Al", 0.4256, 0.3821, 0.8788], ["Al", 0.8542, 0.8177, 0.6734], ["Al", 0.8805, 0.3807, 0.717], ["O", 0.3476, 0.3389, 0.7589], ["Al", 0.5581, 0.3031, 0.7173], ["Al", 0.8837, 0.5255, 0.9456], ["O", 0.7193, 0.3406, 0.6989]]}, "definitions": "The barrier for holes is the channel's valence edge less the insulator's, and that for electrons is the insulator's conduction edge less the channel's. By our own rule, the glass's valence edge passes over one filled level for every 20 anions, which in oxides usually puts it 0.2 to 0.7 eV under the highest, and with nitrogen can put it further. Its conduction edge passes over up to as many empty levels that are spread over fewer than ten atoms.", "run_times": ["r²SCAN and HSE06 on the channel's crystal (4 atoms): 11 s on 16 vCPUs (Intel Xeon).", "melt, quench and vibrations of the glass with PET-MAD, 6 runs (120 atoms): 1,468 to 2,858 s each on 4 vCPUs (AMD EPYC, Intel Xeon).", "r²SCAN relaxation of the glass in the DFT code, 6 runs (120 atoms): 139 to 681 s each on 16 vCPUs (AMD EPYC).", "levels of the glass in the DFT code, once with HSE06 and twice with dielectric-dependent PBE0, 6 runs (120 atoms): 236 to 462 s each on 16 vCPUs (AMD EPYC, Intel Xeon).", "melt and quench of the insulator on the channel with PET-MAD, 10 runs (302 atoms): 946 to 1,698 s each on 16 vCPUs (AMD EPYC, Intel Xeon).", "r²SCAN relaxation of the stack in the DFT code, 10 runs (392 atoms): 336 to 787 s each on 16 vCPUs (AMD EPYC, Intel Xeon)."]}